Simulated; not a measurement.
{"formula": "TiO2", "space_group": "Pbcn", "property": "point defect", "of": {"defect": "interstitial Ti"}, "method": {"name": "HSE06 supercell at one k-point, with the atoms held where r²SCAN left them after a search in PBEsol, and corrected for its size", "program": "VASP 6.6.1, with our DFT code for the band gap and the permittivities, and pydefect 0.10.1 for the correction", "known_error": "This sort of defect wasn't checked systematically, but donors' levels deeper than 0.1 eV were 0.3 eV from measured ones on average, and anion vacancies' 0.5 eV."}, "notes": ["Charges from +4 to 0 were calculated, in a supercell of 96 atoms whose images lie 10.6 Å apart. There, at one mean-value k-point, away from Γ, VASP relaxed 17 defect structures with PBEsol, and then, with r²SCAN, the best at each charge that the defect held. A relaxation stops, often at its first step in the second functional, once it is predicted to gain under 4 meV more in the first or 8 meV in the second, and that gain is counted. One that runs out of steps may have up to 50 meV left. The size correction (after Kumagai and Oba) uses a static permittivity of 31 to 88 by axis.", "VASP then ran HSE06 on five of the defect's structures and on the perfect cell, with the atoms held. Those are the states that were stable in r²SCAN or might become so, with any other spin that lay lowest in PBEsol but that neither of the two could hold, and the hybrid hasn't tested any other charge. The valence-band top is the perfect cell's highest level, moved by r²SCAN's step from its k-point to the true top, and the gap of 4.2 eV is HSE06's by our DFT code.", "Where Ti has a partly filled d or f shell, its levels are less sure, since its structures and spins come from semilocal functionals, and a hybrid too can misplace such a shell.", "Each charge's spin was chosen at a k-point that splits degenerate levels, and in PBEsol unless another came close there, so a higher one may be the true one. Only the nearest neighbours are listed, so longer bonds may be left out.", "The remaining notes are on the crystal's structure and ground state.", "A real form can lie above another if it is made at high pressure or temperature. DFT can also misrank two forms, as r²SCAN puts rutile above anatase, and hcp Co above bcc.", "In a wide-gap oxide of Ti, V, Nb, Ta, Mo or W, the gap in r²SCAN is typically 0 to 15% below the measured edge of absorption, by our tests."], "caution": "Some of these results are doubtful; see the notes after them.", "values": {"host_band_gap_eV": 4.19, "stable_charges": [4, 3, 2, 1, 0], "further_charges_may_be_stable": true, "transition_levels": [{"charges": "+4/+3", "above_valence_band_eV": 3.15, "below_conduction_band_eV": 1.04}, {"charges": "+3/+2", "above_valence_band_eV": 3.36, "below_conduction_band_eV": 0.83}, {"charges": "+2/+1", "above_valence_band_eV": 3.57, "below_conduction_band_eV": 0.62}, {"charges": "+1/0", "above_valence_band_eV": null, "below_conduction_band_eV": null}]}, "structure": {"cell": {"a": 4.545, "b": 5.513, "c": 4.894}, "sites": [["Ti", "4c", 0, 0.1757, 0.25], ["O", "8d", 0.2289, 0.1182, 0.5808]], "relaxed_in": "r²SCAN", "starting_structure": "a measured one from the Crystallography Open Database"}, "ground_state": {"method": "r²SCAN", "program": "our DFT code", "energy_above_hull_meV_per_atom": 8, "magnetic_order": "none"}, "notes_on_the_results": {"notes": ["As the Fermi level rises through the gap, the defect's charge goes from +4 to +3, then +2, then +1, then 0. (+4/+3) lies 3.15 eV above the valence-band top and 1.04 eV below the conduction-band bottom. (+3/+2) lies 3.36 eV above the valence-band top and 0.83 eV below the conduction-band bottom. (+2/+1) lies 3.57 eV above the valence-band top and 0.62 eV below the conduction-band bottom. (+1/0) isn't settled: at a charge of 0, a further electron may well be held like the one before it, but this method can't show by how much. It isn't known whether the defect can turn negative.", "Counting from the valence-band top, the study from r²SCAN's energies, in the same gap, has (+4/+3) at 3.03 eV; (+3/+2) at 3.13 eV; (+2/+1) at 3.47 eV; (+1/0) not settled.", "At a charge of +4, it has 6 O at 1.86 to 1.98 Å. At a charge of +3, with one unpaired electron and 49% of the atoms' spin on one Ti, it has 6 O at 1.93 to 1.97 Å. At a charge of +2, it has 6 O at 1.96 to 1.99 Å. At a charge of +1, with one unpaired electron and 50% of the atoms' spin on one Ti, it has 6 O at 1.96 to 2.00 Å.", "In HSE06 some of the charge is in a band at a charge of 0, so that state is left out.", "These further numbers aren't settled. A state at a charge of 0 isn't counted, since some of the charge is in a band. If it is counted, then by HSE06's own states, at +4, +3, +2, +1 and 0, (+1/0) lies 0.16 eV below the conduction-band bottom. The energy of so spread an electron depends on the cell. At its one k-point, the perfect crystal's lowest empty level lies 0.00 eV above the conduction-band bottom, and the electron gains up to 0.13 eV by exchange with itself.", "The charges +3 and +2 are stable by 0.10 eV at most, which is within this method's error, so they may not all be stable. In such a compound of Ti, HSE06's gap may be too wide as well as too narrow, and the levels' depths err with it.", "The remaining notes are on the crystal's structure and ground state.", "The crystal lies 8 meV per atom above another structure of this formula, a measured one (COD 7206075) in space group I4_1/amd."]}, "run_times": {"this_property": ["Our DFT code, r²SCAN single point (12 atoms, 72 k-points): 7 s on 4 vCPUs (AMD EPYC).", "Our DFT code, HSE06 single point with band energies (12 atoms, 54 k-points, bands at 4 k-points): 35 s on 16 vCPUs (AMD EPYC).", "Our DFT code, r²SCAN single point with band energies (12 atoms, 192 k-points, bands at 4 k-points): 8 s on 4 vCPUs (AMD EPYC).", "Our DFT code, r²SCAN DFPT Γ-point phonons, permittivity and Born charges with their ground state (12 atoms, 72 k-points, further k-points of its own for the field's response): 19 s on 16 vCPUs (AMD EPYC).", "pydefect, finite-size charge corrections, 22 runs: 2 to 3 s each on 4 vCPUs (AMD EPYC), summing to 56 s.", "Its runs, timed or not, include those on the perfect crystal, and the semilocal search for the defect's structures."]}}